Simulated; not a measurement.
{"material": "Pd(111) on In₂O₃(0001) (corundum structure)", "family": "metal films on oxides and halides", "design": {"metal": "Pd(111)", "substrate": "rh-In2O3(0001)"}, "interface": "Pd(111) on In₂O₃(0001) (corundum structure)", "metal_structure": "fcc", "model": "A clean film on a clean face, at 0 K. It is strained to a common cell with at least six of its atoms to a layer, and never to a smaller one or a multiple of that, even where the two lattices match, so it usually meets the face at many different sites. The work of adhesion is the work to part them, or twice the metal's surface energy if that is less. The contact angle follows from it by the Young–Dupré equation.", "method": "r²SCAN+rVV10 with PAW at 450 eV, in the DFT code. The learned potential PET-MAD searched for the face's reconstruction and the film's placing, and DFT relaxed the lowest that it found, with the ceramic's lower half held and the film's outer layers rigid. There is no dipole correction. Each material's crystal and surface energy, and an insulator's band edges, were calculated once beforehand, and aren't among this design's timed runs.", "check_against_measurements": {"summary": "The work of adhesion was compared with published wetting, mostly read at second hand (Harding 1970, Ogino 1973, Li 1992, Gladkikh 2015, and others). Nearly all is of liquid drops, whose works were divided by 0.78, the median ratio of the liquids' measured tensions to the calculated surface energies. On 46 pairs, changes were 0.73 J/m² off, against 0.84 for predicting none, but changes of substrate alone were no better than predicting none, and Fe, Co and Ni on silica came out about 1 J/m² too low. So the least change is supported only for a change of metal. A single contact angle, fitted to all pairs, does better, at 0.60. Pairs that reacted in the laboratory were left out, though some are allowed here, such as Ti on MgO. The angle was not scored, and the height and the barrier are unchecked. Three pairs that were found later, on Y₂O₃ and BaTiO₃, were missed by 0.4 to 0.6 J/m², and leave those figures nearly as they are. Only 16 of the listed crystals were compared, so the rest are unchecked, as are films of Sb, Bi and compounds.", "properties": {"work of adhesion": {"bar": "missed, with an error in a change of 0.73 J/m² where at most 0.45 was allowed, and 73% of signs right where 80% were needed", "least_change_taken_as_resolved": "0.8 J/m²"}}, "failed": {"a work of adhesion's change between two substrates": "an error in a change of 0.68 J/m², against a bar of 0.45 and 0.60 for predicting no change"}}, "known_limit": "The work to part is the strained film's, while the metal's surface energy is the unstrained one. The contact angle, the cap on the work of adhesion and any interface energy therefore mix the two, and may be biased where the strain changes the film's area by over 5%, as it does in this cell. The size of that bias wasn't calculated.", "warnings": ["A barrier below about 1 eV may be no barrier at all, since r²SCAN's Fermi level stops near its own conduction edge, which lies up to 0.8 eV below HSE06's."], "work_of_adhesion_J_per_m2": 1.4, "work_to_part_J_per_m2": 1.4, "work_to_part_before_sides_relax_J_per_m2": 1.95, "work_to_part_by_PET_MAD_J_per_m2": 0.99, "given_back_as_sides_relax_J_per_m2": {"film": 0.24, "ceramic": 0.31}, "contact_angle_degrees": 105, "metal_surface_energy_J_per_m2": 1.89, "ceramic_surface_energy_mean_of_both_faces_J_per_m2": 1.58, "first_layer_above_highest_ceramic_atom_angstrom": 2.15, "first_layer_to_nearest_ceramic_atom": {"Pd–In": {"least_angstrom": 2.6, "mean_angstrom": 2.97, "film_atoms": 13, "film_atoms_near_the_least": 7, "near_means_within_angstrom": 0.35}, "Pd–O": {"least_angstrom": 2.15, "mean_angstrom": 2.98, "film_atoms": 13, "film_atoms_near_the_least": 3, "near_means_within_angstrom": 0.35}}, "in_the_top_angstrom_of_a_cell_of_the_bare_face": "1 In and 3 O", "area_angstrom2": 78.5, "film_principal_strains": [-0.0403, -0.0403], "angle_as_laid_between_film_shortest_in_plane_bond_and_face_shortest_repeat_degrees": 16.1, "k_mesh": [3, 3, 1], "electron_barrier_with_HSE06_edges_eV": 0.68, "ceramic_HSE06_gap_on_its_mesh_eV": 2.8, "barrier_range_over_the_middle_atoms_eV": 0.29, "barrier_definition": "The bulk's HSE06 conduction edge, lined up on the electrostatic potential at the slab's middle atoms, less the slab's r²SCAN+rVV10 Fermi level. The range is the span of those atoms' line-ups. That span is between single sites of a thin, relaxed slab, and isn't the mean's error. In 173 test designs the innermost atoms alone moved the mean by at most about 0.25 eV.", "bulk_HSE06_and_r2SCAN_edges_seconds_on_16_CPUs": 55, "structure_relaxed_by_PET_MAD": {"cell_angstrom": [[8.246, 4.761, 0.0], [-0.0, 9.522, 0.0], [0.0, 0.0, 28.265]], "elements": ["In", "In", "In", "O", "O", "O", "O", "O", "O", "O", "O", "O", "In", "In", "In", "In", "In", "In", "O", "O", "O", "O", "O", "O", "O", "O", "O", "In", "In", "In", "In", "In", "In", "O", "O", "O", "O", "O", "O", "O", "O", "O", "In", "In", "In", "In", "In", "In", "O", "O", "O", "O", "O", "O", "O", "O", "O", "In", "In", "In", "Pd", "Pd", "Pd", "Pd", "Pd", "Pd", "Pd", "Pd", "Pd", "Pd", "Pd", "Pd", "Pd", "Pd", "Pd", "Pd", "Pd", "Pd", "Pd", "Pd", "Pd", "Pd", "Pd", "Pd", "Pd", "Pd", "Pd", "Pd", "Pd", "Pd", "Pd", "Pd", "Pd", "Pd", "Pd", "Pd", "Pd", "Pd", "Pd", "Pd", "Pd", "Pd", "Pd", "Pd", "Pd", "Pd", "Pd", "Pd", "Pd", "Pd", "Pd", "Pd"], "positions_angstrom": [[2.747, 1.589, 5.5], [5.496, 6.35, 5.5], [8.244, 11.11, 5.5], [6.266, 11.215, 5.641], [0.769, 1.693, 5.641], [3.518, 6.454, 5.641], [6.395, 4.583, 5.643], [0.897, 4.583, 5.643], [3.646, 9.344, 5.643], [3.828, 3.248, 5.644], [6.577, 8.009, 5.644], [1.08, 8.009, 5.644], [8.245, 4.762, 6.588], [2.748, 4.762, 6.588], [5.497, 9.523, 6.588], [5.497, 3.174, 7.047], [-0.0, 3.174, 7.047], [2.749, 7.935, 7.047], [4.664, 10.962, 8.082], [7.412, 6.201, 8.082], [1.915, 6.201, 8.082], [1.918, 3.316, 8.079], [4.667, 8.077, 8.079], [7.415, 12.838, 8.079], [4.413, 4.764, 8.082], [7.161, 9.524, 8.082], [1.664, 9.524, 8.082], [2.749, 1.587, 8.978], [5.497, 6.348, 8.978], [-0.0, 6.348, 8.978], [0.007, 0.002, 9.637], [2.746, 4.759, 9.638], [5.497, 9.53, 9.639], [3.572, 9.668, 10.508], [6.337, 4.902, 10.543], [0.821, 4.932, 10.577], [3.593, 3.026, 10.512], [6.339, 7.802, 10.54], [0.829, 7.774, 10.574], [1.087, 1.598, 10.519], [3.826, 6.35, 10.54], [6.61, 11.115, 10.573], [5.5, 12.697, 11.544], [0.008, 3.182, 11.543], [2.755, 7.946, 11.541], [2.761, 11.116, 11.998], [5.499, 6.35, 12.024], [0.004, 6.362, 12.046], [4.776, 4.634, 12.96], [7.432, 9.467, 13.106], [1.994, 9.416, 12.942], [4.624, 11.286, 12.928], [7.34, 6.604, 12.963], [1.865, 6.478, 13.085], [7.228, 12.687, 13.078], [1.664, 3.108, 12.934], [4.377, 7.837, 12.952], [0.066, 9.692, 13.511], [2.843, 4.654, 13.522], [5.359, 9.494, 13.54], [11.671, 13.386, 15.788], [13.624, 15.255, 15.973], [7.183, 12.276, 15.161], [12.924, 17.785, 15.781], [9.135, 14.038, 15.97], [6.583, 14.818, 15.854], [12.284, 10.842, 15.84], [11.032, 15.946, 15.795], [8.498, 16.662, 15.782], [5.986, 7.888, 15.855], [10.332, 18.54, 15.987], [7.873, 9.677, 15.177], [9.782, 11.574, 15.161], [12.725, 12.308, 18.182], [6.422, 9.393, 18.198], [8.284, 11.199, 17.408], [5.791, 11.942, 18.19], [10.173, 12.99, 18.199], [7.65, 13.716, 18.197], [13.349, 19.254, 18.183], [12.091, 14.861, 18.187], [9.552, 15.594, 18.182], [7.024, 16.32, 18.185], [11.459, 17.426, 18.189], [8.889, 8.669, 18.2], [10.78, 10.493, 18.196], [5.539, 6.453, 20.518], [7.442, 8.284, 20.518], [9.344, 10.116, 20.518], [6.807, 10.848, 20.518], [11.247, 11.947, 20.518], [8.71, 12.679, 20.518], [6.173, 13.412, 20.518], [13.15, 13.778, 20.518], [10.613, 14.51, 20.518], [8.076, 15.243, 20.518], [12.516, 16.341, 20.518], [9.979, 17.074, 20.518], [11.882, 18.905, 20.518], [11.67, 13.412, 22.765], [13.573, 15.242, 22.765], [7.23, 12.313, 22.765], [12.939, 17.806, 22.765], [9.133, 14.144, 22.765], [6.596, 14.876, 22.765], [12.304, 10.848, 22.765], [11.036, 15.975, 22.765], [8.499, 16.707, 22.765], [5.962, 7.918, 22.765], [10.402, 18.538, 22.765], [7.864, 9.749, 22.765], [9.767, 11.58, 22.765]]}, "structure_relaxed_by_DFT": {"cell_angstrom": [[8.246, 4.761, 0.0], [-0.0, 9.522, 0.0], [0.0, 0.0, 28.265]], "elements": ["In", "In", "In", "O", "O", "O", "O", "O", "O", "O", "O", "O", "In", "In", "In", "In", "In", "In", "O", "O", "O", "O", "O", "O", "O", "O", "O", "In", "In", "In", "In", "In", "In", "O", "O", "O", "O", "O", "O", "O", "O", "O", "In", "In", "In", "In", "In", "In", "O", "O", "O", "O", "O", "O", "O", "O", "O", "In", "In", "In", "Pd", "Pd", "Pd", "Pd", "Pd", "Pd", "Pd", "Pd", "Pd", "Pd", "Pd", "Pd", "Pd", "Pd", "Pd", "Pd", "Pd", "Pd", "Pd", "Pd", "Pd", "Pd", "Pd", "Pd", "Pd", "Pd", "Pd", "Pd", "Pd", "Pd", "Pd", "Pd", "Pd", "Pd", "Pd", "Pd", "Pd", "Pd", "Pd", "Pd", "Pd", "Pd", "Pd", "Pd", "Pd", "Pd", "Pd", "Pd", "Pd", "Pd", "Pd", "Pd"], "positions_angstrom": [[2.747, 1.589, 5.5], [5.496, 6.35, 5.5], [8.244, 11.11, 5.5], [6.266, 11.215, 5.641], [0.769, 1.693, 5.641], [3.518, 6.454, 5.641], [6.395, 4.583, 5.643], [0.897, 4.583, 5.643], [3.646, 9.344, 5.643], [3.828, 3.248, 5.644], [6.577, 8.009, 5.644], [1.08, 8.009, 5.644], [8.245, 4.762, 6.588], [2.748, 4.762, 6.588], [5.497, 9.523, 6.588], [5.497, 3.174, 7.047], [-0.0, 3.174, 7.047], [2.749, 7.935, 7.047], [4.664, 10.962, 8.082], [7.412, 6.201, 8.082], [1.915, 6.201, 8.082], [1.918, 3.316, 8.079], [4.667, 8.077, 8.079], [7.415, 12.838, 8.079], [4.413, 4.764, 8.082], [7.161, 9.524, 8.082], [1.664, 9.524, 8.082], [2.749, 1.587, 8.978], [5.497, 6.348, 8.978], [0.0, 6.348, 8.978], [0.007, 0.004, 9.632], [2.747, 4.756, 9.632], [5.495, 9.528, 9.633], [3.571, 9.663, 10.502], [6.335, 4.896, 10.53], [0.821, 4.922, 10.556], [3.594, 3.026, 10.508], [6.342, 7.803, 10.529], [0.831, 7.774, 10.549], [1.083, 1.602, 10.51], [3.821, 6.351, 10.527], [6.601, 11.118, 10.552], [5.497, 12.691, 11.538], [0.009, 3.183, 11.54], [2.746, 7.944, 11.53], [2.754, 11.111, 11.99], [5.498, 6.351, 12.001], [0.0, 6.357, 12.011], [4.775, 4.638, 12.934], [7.422, 9.465, 13.05], [1.961, 9.414, 12.906], [4.622, 11.268, 12.906], [7.338, 6.593, 12.935], [1.859, 6.465, 13.029], [7.23, 12.676, 13.031], [1.677, 3.121, 12.914], [4.378, 7.837, 12.923], [0.041, 9.673, 13.511], [2.846, 4.671, 13.516], [5.369, 9.483, 13.531], [11.665, 13.391, 15.768], [13.608, 15.255, 15.946], [7.18, 12.277, 15.148], [12.911, 17.784, 15.759], [9.131, 14.046, 15.953], [6.57, 14.817, 15.823], [12.272, 10.846, 15.817], [11.024, 15.948, 15.789], [8.492, 16.66, 15.758], [5.981, 7.887, 15.834], [10.326, 18.538, 15.966], [7.862, 9.681, 15.152], [9.775, 11.574, 15.128], [12.723, 12.298, 18.144], [6.423, 9.386, 18.155], [8.287, 11.192, 17.343], [5.79, 11.934, 18.137], [10.17, 12.982, 18.148], [7.644, 13.707, 18.158], [13.349, 19.249, 18.14], [12.087, 14.85, 18.154], [9.546, 15.591, 18.151], [7.018, 16.314, 18.144], [11.46, 17.42, 18.155], [8.884, 8.662, 18.15], [10.778, 10.489, 18.162], [5.536, 6.437, 20.471], [7.439, 8.268, 20.471], [9.342, 10.1, 20.471], [6.805, 10.832, 20.471], [11.245, 11.931, 20.471], [8.708, 12.663, 20.471], [6.17, 13.396, 20.471], [13.148, 13.762, 20.471], [10.61, 14.494, 20.471], [8.073, 15.227, 20.471], [12.513, 16.325, 20.471], [9.976, 17.058, 20.471], [11.879, 18.889, 20.471], [11.668, 13.396, 22.718], [13.57, 15.226, 22.718], [7.227, 12.297, 22.718], [12.936, 17.79, 22.718], [9.13, 14.128, 22.718], [6.593, 14.86, 22.718], [12.302, 10.832, 22.718], [11.033, 15.959, 22.718], [8.496, 16.691, 22.718], [5.959, 7.902, 22.718], [10.399, 18.522, 22.718], [7.862, 9.733, 22.718], [9.765, 11.564, 22.718]]}, "notes_on_the_results": {"warnings": ["The ceramic's top, from which the height is taken, is at its highest In, and 0.46 Å above the bare face's. Of the atoms in its outer 1 Å, 3 of 3 In have risen by 0.44 to 0.46 Å. The rest have kept their heights within 0.1 Å."]}, "run_times": ["search of a film's placings with PET-MAD (112 atoms): 135 s on 16 vCPUs (AMD EPYC).", "r²SCAN+rVV10 relaxation of a slab, 5 runs (52 to 112 atoms): 56 to 402 s each on 16 vCPUs (AMD EPYC).", "r²SCAN+rVV10 levels of a slab (112 atoms): 112 s on 16 vCPUs (AMD EPYC)."]}